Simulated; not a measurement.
{"molecule": "ZrCl2(NH2)", "what": "How amidodichlorozirconium ionises, takes up an electron and breaks into ions, in the gas", "formula": "H2Cl2NZr", "ligands": {"NH2": "amido"}, "about": "Each species is calculated as one molecule in vacuum, in its lowest form found. Molecules are chosen to fill series, and some have never been made.", "series": ["The ions of MCl2(NH2), in the gas", "The ions of Zr(NH2)X2, in the gas", "The ions of ZrCl2X, in the gas", "The ions of ZrClₙ(NH2), in the gas", "The ions of ZrCl₃₋ₙ(NH2)ₙ, in the gas", "The ions of ZrCl2(NH2)ₙ, in the gas", "Ions by the loss of Cl from MCl2(NH2), in the gas", "Ions by the loss of X from Zr(NH2)X2, in the gas", "Ions by the loss of Cl from ZrCl2X, in the gas", "Ions by the loss of Cl from ZrClₙ(NH2), in the gas", "Ions by the loss of Cl from ZrCl₃₋ₙ(NH2)ₙ, in the gas", "Ions by the loss of Cl from ZrCl2(NH2)ₙ, in the gas", "Ions by the loss of NH2 from MCl2(NH2), in the gas", "Ions by the loss of NH2 from Zr(NH2)X2, in the gas", "Ions by the loss of X from ZrCl2X, in the gas", "Ions by the loss of NH2 from ZrClₙ(NH2), in the gas", "Ions by the loss of NH2 from ZrCl₃₋ₙ(NH2)ₙ, in the gas"], "method": {"program": "PySCF 2.15.1, with density fitting. Our own code converges most of its orbitals, by direct minimisation, moves the atoms, and does some of its sums in a faster order.", "structures": "Relaxed in ωB97X-D3(BJ) and def2-TZVP (def2-SVP on C and H past 12 atoms), with core potentials beyond Kr, and with diffuse s and p functions for an anion. Differences of its forces gave the harmonic vibrations. Hirshfeld's charges and spins rest on spherical, spin-restricted Hartree–Fock atoms in their ground configurations, with fractional fillings.", "search": "A neutral's shapes, conformers and spins were searched with the learned potential OrbMol-v2, and then with DFT. Each ion was relaxed in its likely spins, first in def2-SVP, from the neutral's structure, from forms that the potential proposed and, with up to 8 atoms, from stretched and bent ones. It's the lowest form that any start reached, even if its bonds changed. Other isomers weren't searched for, and may lie lower.", "energies": "Differences of single points on those structures, with all electrons and scalar relativity (X2C), in x2c-TZVPPall with diffuse s, p and d functions (on H, x2c-TZVPall with a diffuse s). Each electronic state is the lowest found in ωB97X-D3(BJ), and the other methods start from it. Open shells are unrestricted, and so is a singlet where that was found to lower it. The main method is ωB97M-V, whose VV10 term is added after convergence, and B2GP-PLYP is a double hybrid. Each species has the spin that is lowest in ωB97M-V, unless all three other functionals put another lower. PBE0, and r²SCAN more so, tend to spread a hole or an extra electron too widely, which makes such ions too stable. An anion counts only if it holds its electron, in ωB97M-V and at its own structure, since the energy of one that doesn't depends on the basis.", "CCSD(T)": "On BHandHLYP's determinant of the same state, in x2c-QZVPPall with diffuse s to f functions (on H, x2c-TZVPPall with diffuse s and p). The empty orbitals are cut to the natural ones with fillings over about 10⁻⁴, and MP2 adds the rest. The valence is correlated, with the outer core of groups 1 to 12 and the filled d shell of groups 13 and 14. It isn't extrapolated to a complete basis.", "shared_terms": "Every method's value includes the same spin–orbit shift, from two-component X2C with Boettger's screening, in a split-valence basis, with 30% exact and 70% non-collinear Slater exchange, whose spin part is scaled where a transition metal's spin would otherwise change. In tests that scaling itself lowered a state by up to 0.14 eV (2% of an ionisation energy), and which states had it isn't recorded. The shift can also miss much of a degenerate level's lowering, which matters most in small radicals of heavy metals. Adiabatic values and thresholds are for 0 K, with the same unscaled zero-point energies. Vertical ones have none. An affinity is positive where the anion lies below the neutral.", "neutrals_whose_search_was_refined_in_PBE0-D3(BJ)_in_dft": ["ZrCl2(NH2)", "ZrCl2", "NH2"]}, "checks_against_measurements": ["On 24 measured vertical ionisation energies of transition metals' compounds (d⁰ and d¹⁰ halides and oxides, metallocenes and two carbonyls), ωB97M-V is off by a mean of 0.22 eV (2.3%), which passes the limit of 5% that was set beforehand, as do its trends. It had no case like this one, so this counts as unchecked.", "On 23 measured adiabatic ionisation energies of transition metals' compounds (small oxides, carbonyls, Cp compounds and three monofluorides), ωB97M-V is off by a mean of 0.22 eV (2.9%), which passes the limit of 5% that was set beforehand, as do its trends. It had no case like this one, so this counts as unchecked.", "On 36 measured adiabatic electron affinities of transition metals' compounds (mostly oxides and carbonyls, with only two halides), ωB97M-V is off by a mean of 0.20 eV (9.8%), which passes the limit of 12% that was set beforehand, as do its trends. It had no case like this one, so this counts as unchecked.", "On 14 measured vertical detachment energies (two thirds of them of metal halides' closed-shell anions), ωB97M-V is off by a mean of 0.13 eV (2.7%), but that is too few to judge. It gave no value for 1 more. Its mean signed error is -2.0%, and its largest is 0.22 eV. Its differences between related molecules are 17% off, and 5 of the 5 that are clearly not zero have the right sign. The other methods' mean errors are PBE0-D3(BJ) 11.1% on 14, r²SCAN-D4 15.0% on 14, B2GP-PLYP-D3(BJ) 5.4% on 14, CCSD(T) 1.2% on 14.", "On 16 measured thresholds of dissociative ionisation (of halomethanes, three hydrides and three carbonyls), ωB97M-V is off by a mean of 0.25 eV (2.1%), which passes the limit of 3% that was set beforehand, as do its trends. It had no case like this one, so this counts as unchecked.", "Vertical affinities and the other thresholds have no check of their own."], "check_of_the_search": "120 of these molecules, of up to 25 atoms, were drawn at random and calculated again from other starts, with twice the search. Of 63 main-group ones, 59 kept their ionisation energies and adiabatic affinity within 0.05 eV (about 0.5% of an ionisation energy), and in 1 a value changed by over 0.2 eV or only one search found the ion. Of 57 with a transition metal, 54 kept their ionisation energies and adiabatic affinity within 0.05 eV (about 0.5% of an ionisation energy), and in none a value changed by over 0.2 eV or only one search found the ion.", "check_in_a_second_code": "Psi4 1.11 repeated ωB97M-V's single points for 56 small molecules drawn at random, from its own first guess and with no search for the electronic state. Of 99 adiabatic ionisation energies and affinities, 88 agree within 0.02 eV (about 0.2% of an ionisation energy, or 1% of an affinity), and 9 differ by over 0.1 eV. In 8 of those Psi4's total energies are the higher, as they would be if it stopped in a higher state. The median difference is 0.3 meV. ", "doubts": ["Some of these results are doubtful; see the notes after them."], "ionisation": {"vertical_ionisation_energy": {"eV": {"ωB97M-V": 7.29, "PBE0-D3(BJ)": 7.28, "r²SCAN-D4": 7.24, "B2GP-PLYP-D3(BJ)": 7.25, "CCSD(T)": 7.29}, "agreement": "They agree on its sign, and span 0.05 eV (1% of ωB97M-V's).", "of_which_eV": {"spin–orbit": 0.0}}, "adiabatic_ionisation_energy": {"eV": {"ωB97M-V": 7.15, "PBE0-D3(BJ)": 7.11, "r²SCAN-D4": 7.09, "B2GP-PLYP-D3(BJ)": 7.11, "CCSD(T)": 7.17}, "agreement": "They agree on its sign, and span 0.08 eV (1% of ωB97M-V's).", "of_which_eV": {"zero-point": 0.03, "spin–orbit": 0.0}}, "the_ion's_relaxation_from_the_neutral's_structure_in_ωB97M-V_eV": -0.17, "the_orbital_that_is_emptied_in_ωB97M-V": {"percent_on": {"Zr 4d": 69, "Zr 5s": 26}, "rms_radius_Å": 1.6, "without_that_electron_it_is_a": "singlet"}}, "attachment": {"vertical_electron_affinity": {"eV": {"ωB97M-V": 0.76, "PBE0-D3(BJ)": 0.64, "r²SCAN-D4": 0.56, "B2GP-PLYP-D3(BJ)": 0.78, "CCSD(T)": 0.88}, "agreement": "They agree on its sign, and span 0.32 eV (42% of ωB97M-V's).", "of_which_eV": {"spin–orbit": 0.0}}, "adiabatic_electron_affinity": {"eV": {"ωB97M-V": 0.92, "PBE0-D3(BJ)": 0.75, "r²SCAN-D4": 0.8, "B2GP-PLYP-D3(BJ)": 0.91, "CCSD(T)": 1.02}, "agreement": "They agree on its sign, and span 0.27 eV (29% of ωB97M-V's).", "of_which_eV": {"zero-point": 0.05, "spin–orbit": 0.0}}, "anion's_vertical_detachment_energy": {"eV": {"ωB97M-V": 1.12, "PBE0-D3(BJ)": 0.99, "r²SCAN-D4": 1.03, "B2GP-PLYP-D3(BJ)": 1.12, "CCSD(T)": 1.24}, "agreement": "They agree on its sign, and span 0.25 eV (22% of ωB97M-V's).", "of_which_eV": {"spin–orbit": 0.0}}, "the_ion's_relaxation_from_the_neutral's_structure_in_ωB97M-V_eV": -0.12, "the_extra_electron's_orbital_in_the_relaxed_anion_in_ωB97M-V": {"percent_on": {"Zr 4d": 59, "Zr 5s": 36}, "rms_radius_Å": 2.0, "without_that_electron_it_is_a": "doublet"}}, "breaking": {"a_threshold_is": "The least energy that an electron has to bring, for two parts at rest in their lowest forms. An ion can appear later than that, since no barrier or rate of breaking is calculated, and attachment happens only at the molecule's resonances, which aren't calculated either. A negative threshold means that the step gives out energy. To break a bond into neutrals or an ion pair, an electron usually has to excite the molecule first, which can take several eV more than the energy given. Only the breaks that are listed were calculated, and another, such as one within a ligand or the loss of H2 or HX, may need less.", "breaks": [{"parts": [{"species": "ZrCl(NH2)", "name": "amidochlorozirconium", "spins": {"ZrCl(NH2)": "triplet", "ZrCl(NH2)⁺": "doublet", "ZrCl(NH2)⁻": "doublet"}, "in_ωB97M-V_eV": {"adiabatic ionisation energy": 6.5, "adiabatic electron affinity": 1.03}}, {"species": "Cl", "name": "chlorine atom", "spins": {"Cl": "doublet", "Cl⁺": "triplet", "Cl⁻": "singlet"}, "in_ωB97M-V_eV": {"adiabatic ionisation energy": 12.99, "adiabatic electron affinity": 3.59}}], "thresholds": [{"bond dissociation energy at 0 K": "ZrCl2(NH2) → ZrCl(NH2) + Cl", "eV": {"ωB97M-V": 5.46, "PBE0-D3(BJ)": 5.37, "r²SCAN-D4": 5.44, "B2GP-PLYP-D3(BJ)": 5.47, "CCSD(T)": 5.46}, "agreement": "They agree on its sign, and span 0.10 eV (2% of ωB97M-V's).", "of_which_eV": {"zero-point": -0.05, "spin–orbit": -0.05}}, {"dissociative ionisation": "e⁻ + ZrCl2(NH2) → ZrCl(NH2)⁺ + Cl + 2 e⁻", "eV": {"ωB97M-V": 11.96, "PBE0-D3(BJ)": 11.91, "r²SCAN-D4": 11.97, "B2GP-PLYP-D3(BJ)": 12.0, "CCSD(T)": 12.03}, "agreement": "They agree on its sign, and span 0.12 eV (1% of ωB97M-V's).", "of_which_eV": {"zero-point": -0.03, "spin–orbit": -0.04}, "dissociation_energy_of_ZrCl2(NH2)⁺_into_these_in_ωB97M-V_eV": 4.81}, {"dissociative ionisation": "e⁻ + ZrCl2(NH2) → ZrCl(NH2) + Cl⁺ + 2 e⁻", "eV": {"ωB97M-V": 18.45, "PBE0-D3(BJ)": 18.34, "r²SCAN-D4": 18.46, "B2GP-PLYP-D3(BJ)": 18.35, "CCSD(T)": 18.37}, "agreement": "They agree on its sign, and span 0.12 eV (1% of ωB97M-V's).", "of_which_eV": {"zero-point": -0.05, "spin–orbit": -0.02}, "dissociation_energy_of_ZrCl2(NH2)⁺_into_these_in_ωB97M-V_eV": 11.3}, {"dissociative attachment": "e⁻ + ZrCl2(NH2) → ZrCl(NH2)⁻ + Cl", "eV": {"ωB97M-V": 4.43, "PBE0-D3(BJ)": 4.56, "r²SCAN-D4": 4.73, "B2GP-PLYP-D3(BJ)": 4.5, "CCSD(T)": 4.33}, "agreement": "They agree on its sign, and span 0.40 eV (9% of ωB97M-V's).", "of_which_eV": {"zero-point": -0.08, "spin–orbit": -0.06}, "dissociation_energy_of_ZrCl2(NH2)⁻_into_these_in_ωB97M-V_eV": 5.35}, {"dissociative attachment": "e⁻ + ZrCl2(NH2) → ZrCl(NH2) + Cl⁻", "eV": {"ωB97M-V": 1.87, "PBE0-D3(BJ)": 1.85, "r²SCAN-D4": 1.87, "B2GP-PLYP-D3(BJ)": 1.96, "CCSD(T)": 1.94}, "agreement": "They agree on its sign, and span 0.11 eV (6% of ωB97M-V's).", "of_which_eV": {"zero-point": -0.05, "spin–orbit": -0.01}, "dissociation_energy_of_ZrCl2(NH2)⁻_into_these_in_ωB97M-V_eV": 2.8}, {"ion pair": "e⁻ + ZrCl2(NH2) → ZrCl(NH2)⁺ + Cl⁻ + e⁻", "eV": {"ωB97M-V": 8.37, "PBE0-D3(BJ)": 8.39, "r²SCAN-D4": 8.39, "B2GP-PLYP-D3(BJ)": 8.5, "CCSD(T)": 8.51}, "agreement": "They agree on its sign, and span 0.14 eV (2% of ωB97M-V's).", "of_which_eV": {"zero-point": -0.03, "spin–orbit": 0.0}}]}, {"parts": [{"species": "ZrCl2", "name": "zirconium dichloride", "spins": {"ZrCl2": "triplet", "ZrCl2⁺": "doublet", "ZrCl2⁻": "doublet"}, "in_ωB97M-V_eV": {"adiabatic ionisation energy": 7.2, "adiabatic electron affinity": 1.56}}, {"species": "NH2", "name": "amino radical", "spins": {"NH2": "doublet", "NH2⁺": "triplet", "NH2⁻": "singlet"}, "in_ωB97M-V_eV": {"adiabatic ionisation energy": 11.11, "adiabatic electron affinity": 0.67}}], "thresholds": [{"bond dissociation energy at 0 K": "ZrCl2(NH2) → ZrCl2 + NH2", "eV": {"ωB97M-V": 4.56, "PBE0-D3(BJ)": 4.45, "r²SCAN-D4": 4.42, "B2GP-PLYP-D3(BJ)": 4.56, "CCSD(T)": 4.6}, "agreement": "They agree on its sign, and span 0.18 eV (4% of ωB97M-V's).", "of_which_eV": {"zero-point": -0.16, "spin–orbit": -0.01}}, {"dissociative ionisation": "e⁻ + ZrCl2(NH2) → ZrCl2⁺ + NH2 + 2 e⁻", "eV": {"ωB97M-V": 11.76, "PBE0-D3(BJ)": 11.67, "r²SCAN-D4": 11.62, "B2GP-PLYP-D3(BJ)": 11.79, "CCSD(T)": 11.86}, "agreement": "They agree on its sign, and span 0.24 eV (2% of ωB97M-V's).", "of_which_eV": {"zero-point": -0.14, "spin–orbit": 0.0}, "dissociation_energy_of_ZrCl2(NH2)⁺_into_these_in_ωB97M-V_eV": 4.61}, {"dissociative ionisation": "e⁻ + ZrCl2(NH2) → ZrCl2 + NH2⁺ + 2 e⁻", "eV": {"ωB97M-V": 15.67, "PBE0-D3(BJ)": 15.55, "r²SCAN-D4": 15.5, "B2GP-PLYP-D3(BJ)": 15.64, "CCSD(T)": 15.73}, "agreement": "They agree on its sign, and span 0.23 eV (1% of ωB97M-V's).", "of_which_eV": {"zero-point": -0.22, "spin–orbit": -0.01}, "dissociation_energy_of_ZrCl2(NH2)⁺_into_these_in_ωB97M-V_eV": 8.52}, {"dissociative attachment": "e⁻ + ZrCl2(NH2) → ZrCl2⁻ + NH2", "eV": {"ωB97M-V": 3.0, "PBE0-D3(BJ)": 3.18, "r²SCAN-D4": 3.09, "B2GP-PLYP-D3(BJ)": 3.09, "CCSD(T)": 3.02}, "agreement": "They agree on its sign, and span 0.18 eV (6% of ωB97M-V's).", "of_which_eV": {"zero-point": -0.16, "spin–orbit": -0.03}, "dissociation_energy_of_ZrCl2(NH2)⁻_into_these_in_ωB97M-V_eV": 3.93}, {"dissociative attachment": "e⁻ + ZrCl2(NH2) → ZrCl2 + NH2⁻", "eV": {"ωB97M-V": 3.89, "PBE0-D3(BJ)": 3.91, "r²SCAN-D4": 3.89, "B2GP-PLYP-D3(BJ)": 3.91, "CCSD(T)": 3.88}, "agreement": "They agree on its sign, and span 0.03 eV (1% of ωB97M-V's).", "of_which_eV": {"zero-point": -0.17, "spin–orbit": -0.01}, "dissociation_energy_of_ZrCl2(NH2)⁻_into_these_in_ωB97M-V_eV": 4.81}, {"ion pair": "e⁻ + ZrCl2(NH2) → ZrCl2⁺ + NH2⁻ + e⁻", "eV": {"ωB97M-V": 11.09, "PBE0-D3(BJ)": 11.13, "r²SCAN-D4": 11.09, "B2GP-PLYP-D3(BJ)": 11.15, "CCSD(T)": 11.14}, "agreement": "They agree on its sign, and span 0.06 eV (1% of ωB97M-V's).", "of_which_eV": {"zero-point": -0.15, "spin–orbit": 0.0}}]}], "notes": ["In ωB97M-V the lowest dissociative ionisation here is e⁻ + ZrCl2(NH2) → ZrCl2⁺ + NH2 + 2 e⁻, at 11.76 eV. It's the lowest in the other methods too.", "In ωB97M-V the lowest dissociative attachment here is e⁻ + ZrCl2(NH2) → ZrCl(NH2) + Cl⁻, at 1.87 eV. It's the lowest in the other methods too."]}, "structures": [{"species": "ZrCl2(NH2)", "spin": "doublet", "⟨S²⟩_in_ωB97M-V": 0.75, "in_ωB97X-D3(BJ)": {"parts": [{"part": "Zr", "count": 1, "Hirshfeld_charge_e": 0.58, "Hirshfeld_spin": 0.96}, {"part": "Cl", "count": 2, "distances_Å": {"Zr–Cl": 2.353}, "Hirshfeld_charge_e": -0.23, "Hirshfeld_spin": 0.02}, {"part": "NH2", "count": 1, "distances_Å": {"Zr–N": 2.008}, "Hirshfeld_charge_e": -0.12, "Hirshfeld_spin": 0.01}], "angles_degrees": {"Cl–Zr–Cl": [127], "Cl–Zr–N": [116]}, "zero_point_energy_eV": 0.729, "harmonic_wavenumbers_cm⁻¹": "66 85 119 272 371 401 489 542 663 1548 3555 3644", "atoms_Å": "Zr 0.000 0.000 0.000; Cl 0.407 -2.226 -0.643; Cl 1.397 1.861 -0.345; N -1.729 0.352 0.958; H -2.044 1.254 1.297; H -2.431 -0.341 1.187"}}, {"species": "ZrCl2(NH2)⁺", "spin": "singlet", "spins_relaxed": ["singlet", "triplet"], "starts_relaxed": {"by the learned potential": 26, "by DFT": 8}, "in_ωB97X-D3(BJ)": {"parts": [{"part": "Zr", "count": 1, "Hirshfeld_charge_e": 1.08}, {"part": "Cl", "count": 2, "distances_Å": {"Zr–Cl": 2.272}, "Hirshfeld_charge_e": -0.06}, {"part": "NH2", "count": 1, "distances_Å": {"Zr–N": 1.947}, "Hirshfeld_charge_e": 0.03}], "angles_degrees": {"Cl–Zr–Cl": [118], "Cl–Zr–N": [110]}, "zero_point_energy_eV": 0.76, "harmonic_wavenumbers_cm⁻¹": "77 106 151 389 450 467 548 696 741 1543 3502 3588", "atoms_Å": "Zr 0.000 0.000 0.000; Cl -0.182 -1.980 -1.098; Cl 1.073 1.708 -1.044; N -1.750 0.587 0.618; H -2.032 1.557 0.751; H -2.567 -0.011 0.726"}}, {"species": "ZrCl2(NH2)⁻", "spin": "singlet", "spins_relaxed": ["singlet", "triplet"], "electronic_energies_of_other_low_spins_over_this_one_eV": {"triplet": {"ωB97M-V": 0.29, "PBE0-D3(BJ)": 0.1, "r²SCAN-D4": 0.18, "B2GP-PLYP-D3(BJ)": 0.35}}, "starts_relaxed": {"by the learned potential": 44, "by DFT": 14}, "in_ωB97X-D3(BJ)": {"parts": [{"part": "Zr", "count": 1, "Hirshfeld_charge_e": 0.01}, {"part": "Cl", "count": 2, "distances_Å": {"Zr–Cl": 2.42}, "Hirshfeld_charge_e": -0.36}, {"part": "NH2", "count": 1, "distances_Å": {"Zr–N": 2.053}, "Hirshfeld_charge_e": -0.28}], "angles_degrees": {"Cl–Zr–Cl": [125], "Cl–Zr–N": [117]}, "zero_point_energy_eV": 0.682, "harmonic_wavenumbers_cm⁻¹": "74 77 123 177 306 313 330 357 570 1486 3547 3643", "atoms_Å": "Zr 0.000 0.000 0.000; Cl 0.283 -2.190 -0.989; Cl 1.644 1.774 -0.040; N -1.778 0.382 0.953; H -1.950 0.203 1.934; H -2.603 0.775 0.518"}}], "notes_on_the_results": {"doubts": ["The singlet of ZrCl(NH2) lies too close to its triplet to be sure of its spin."]}, "run_times": ["ωB97X-D3(BJ) relaxations of a neutral species, with its vibrations, and its single points in four functionals and with spin–orbit coupling, and its ions at that structure, its Hartree–Fock orbitals and its dipole in small fields, in PySCF, 5 runs (1 to 6 atoms): 20 to 1,071 s each on 4 vCPUs (AMD EPYC).", "CCSD(T) in a quadruple-zeta basis, in PySCF, 6 runs (6 atoms): 93 to 893 s each on 16 vCPUs (AMD EPYC, Intel Xeon).", "search over the ions' shapes, conformers and spins, with the learned potential OrbMol-v2, 4 runs (3 to 6 atoms): 16 to 33 s each on 4 vCPUs (AMD EPYC).", "ωB97X-D3(BJ) relaxations of a cation, with its vibrations, and its single points in four functionals and with spin–orbit coupling, in PySCF, 5 runs (1 to 6 atoms): 14 to 689 s each on 4 vCPUs (AMD EPYC).", "ωB97X-D3(BJ) relaxations of an anion, with its vibrations, and its single points in four functionals and with spin–orbit coupling, in PySCF, 5 runs (1 to 6 atoms): 13 to 1,839 s each on 4 vCPUs (AMD EPYC).", "search over shapes, conformers and spins, with the learned potential OrbMol-v2 (5 atoms): 26 s on 4 vCPUs (AMD EPYC).", "CCSD(T) in a quadruple-zeta basis, in PySCF, 6 runs (3 to 5 atoms): 126 to 997 s each on 8 vCPUs (AMD EPYC, Intel Xeon).", "CCSD(T) in a quadruple-zeta basis, in PySCF, 6 runs (1 to 3 atoms): 6 to 10 s each on 4 vCPUs (AMD EPYC)."]}